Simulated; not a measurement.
{"material": "amorphous Mg₀.₅Ta₀.₅O₁.₂₇N₀.₃₂ on 4H-SiC", "family": "amorphous insulators on GaN and silicon carbide", "design": {"channel": "4H-SiC", "host": "Mg", "guest": "Ta", "share": 0.5, "nitrogen": 0.2}, "what": "one periodic stack of amorphous Mg₀.₅Ta₀.₅O₁.₂₇N₀.₃₂ and 4H-SiC(0001), with two interfaces", "formula": "Mg20Ta20C120H24N14O61Si120", "method": "Quenched from the melt with the learned potential PET-MAD, and partly relaxed in r²SCAN with the channel's inner planes held. The barriers use this stack's line-up, HSE06 edges for the channel, and dielectric-dependent PBE0 edges for the vibrating glass. The channel is two mirrored halves, whose backs are capped with hydrogen and face each other across a gap.", "check_against_measurements": {"summary": "Barriers for holes were compared with 18 photoemission values from three groups, mostly of simple oxides on GaN. A change of insulator within one group's values was 0.63 eV off, against 1.03 eV for predicting no change, but among the metal oxides alone it was hardly better than predicting no change. Barriers for electrons failed the same check (1.6 eV off, no better than no change), and oxynitrides, the interface's own dipole and the other properties are unchecked.", "properties": {"barrier for holes": {"bar": "missed, with an error in a change of 0.63 eV, where 0.5 was allowed and predicting no change gives 1.03", "least_change_taken_as_resolved": "0.65 eV"}}, "failed": {"barrier for electrons": "an error in a change of 1.63 eV, against a bar of 0.50 and 1.60 for predicting no change"}}, "known_limit": "Against 12 measured cases on GaN and SiC, ten of this method's conduction edges were within about 0.8 eV, as often high as low. MgO's was about 3 eV too low, and that of an oxide of Al and Ti 1.5 eV too high. So a change in the barrier for electrons between insulators was no better than predicting none.", "caveats": ["By our own rule, a cell is partly crystallised if its cations' strongest Bragg peak is over half a perfect crystal's. Glassy ones have 0.15 to 0.4 of it, and some lie between.", "The hybrid's gaps of these glasses can miss those of real films by about 2 eV either way. Silica's is 9.9 eV against a measured 8.9 (Afanas'ev and Stesmans, 2000), and MgO's barriers on GaN are 2.3 eV for holes and 0.1 for electrons, against a measured 1.2 and 2.8 (Supardan and colleagues, 2019)."], "why_null": "On GaN, this method put the conduction edge about 3 eV too low for MgO, and 1.5 eV too high for an oxide of Al and Ti, so it gives no barrier for electrons for insulators like those.", "quench_ps": 14.1, "partly_crystallised": false, "strongest_bragg_peak_of_the_cations": 0.373, "barriers_ev": {"electrons": null, "holes": 1.178}, "r2scan_gap_at_one_k_point_ev": 1.184, "largest_force_left_ev_angstrom": 0.101, "structure_from_learned_potential": {"lattice_angstrom": [[9.228, 5.328, 0.0], [-9.228, 5.328, 0.0], [0.0, 0.0, 46.019]], "sites_fractional": [["Si", 0.0017, 0.4971, 0.5974], ["Si", 0.1637, 0.8348, 0.5961], ["Si", 0.9998, 0.9993, 0.5938], ["Si", 0.1658, 0.3297, 0.5961], ["Si", 0.3259, 0.6608, 0.5981], ["Si", 0.335, 0.1642, 0.5944], ["Si", 0.4991, 0.4953, 0.5963], ["Si", 0.6662, 0.8322, 0.5881], ["Si", 0.5001, 0.0028, 0.5947], ["Si", 0.6657, 0.3324, 0.596], ["Si", 0.838, 0.6703, 0.5972], ["Si", 0.8323, 0.1676, 0.5964], ["C", 0.1652, 0.6666, 0.5829], ["C", 0.3322, 0.9972, 0.5812], ["C", 0.1676, 0.1648, 0.5814], ["C", 0.3341, 0.5001, 0.583], ["C", 0.4968, 0.8306, 0.5838], ["C", 0.5004, 0.3324, 0.5812], ["C", 0.6671, 0.6649, 0.5826], ["C", 0.832, 0.0006, 0.5814], ["C", 0.6671, 0.1672, 0.5817], ["C", 0.8348, 0.5008, 0.5834], ["C", 0.9987, 0.833, 0.5813], ["C", 0.9995, 0.3315, 0.5819], ["Si", 0.1659, 0.666, 0.5415], ["Si", 0.3329, 0.9996, 0.5405], ["Si", 0.1673, 0.1667, 0.5406], ["Si", 0.3329, 0.4998, 0.5415], ["Si", 0.4983, 0.8324, 0.5406], ["Si", 0.4999, 0.333, 0.5406], ["Si", 0.6669, 0.6656, 0.5403], ["Si", 0.8336, 0.0009, 0.5398], ["Si", 0.6671, 0.1678, 0.5408], ["Si", 0.8341, 0.5002, 0.5416], ["Si", 0.0, 0.8327, 0.5406], ["Si", 0.9998, 0.3335, 0.5411], ["C", 0.1667, 0.5, 0.5272], ["C", 0.3333, 0.8333, 0.5272], ["C", 0.1667, 1.0, 0.5272], ["C", 0.3333, 0.3333, 0.5272], ["C", 0.5, 0.6667, 0.5272], ["C", 0.5, 0.1667, 0.5272], ["C", 0.6667, 0.5, 0.5272], ["C", 0.8333, 0.8333, 0.5272], ["C", 0.6667, 1.0, 0.5272], ["C", 0.8333, 0.3333, 0.5272], ["C", 0.0, 0.6667, 0.5272], ["C", 0.0, 0.1667, 0.5272], ["Si", 0.1667, 0.5, 0.4861], ["Si", 0.3333, 0.8333, 0.4861], ["Si", 0.1667, 1.0, 0.4861], ["Si", 0.3333, 0.3333, 0.4861], ["Si", 0.5, 0.6667, 0.4861], ["Si", 0.5, 0.1667, 0.4861], ["Si", 0.6667, 0.5, 0.4861], ["Si", 0.8333, 0.8333, 0.4861], ["Si", 0.6667, 1.0, 0.4861], ["Si", 0.8333, 0.3333, 0.4861], ["Si", 0.0, 0.6667, 0.4861], ["Si", 0.0, 0.1667, 0.4861], ["C", 0.1667, 0.6667, 0.4724], ["C", 0.3333, 0.0, 0.4724], ["C", 0.1667, 0.1667, 0.4724], ["C", 0.3333, 0.5, 0.4724], ["C", 0.5, 0.8333, 0.4724], ["C", 0.5, 0.3333, 0.4724], ["C", 0.6667, 0.6667, 0.4724], ["C", 0.8333, 0.0, 0.4724], ["C", 0.6667, 0.1667, 0.4724], ["C", 0.8333, 0.5, 0.4724], ["C", 0.0, 0.8333, 0.4724], ["C", 0.0, 0.3333, 0.4724], ["Si", 0.1667, 0.6667, 0.4313], ["Si", 0.3333, 0.0, 0.4313], ["Si", 0.1667, 0.1667, 0.4313], ["Si", 0.3333, 0.5, 0.4313], ["Si", 0.5, 0.8333, 0.4313], ["Si", 0.5, 0.3333, 0.4313], ["Si", 0.6667, 0.6667, 0.4313], ["Si", 0.8333, 0.0, 0.4313], ["Si", 0.6667, 0.1667, 0.4313], ["Si", 0.8333, 0.5, 0.4313], ["Si", 0.0, 0.8333, 0.4313], ["Si", 0.0, 0.3333, 0.4313], ["C", 1.0, 0.5, 0.4178], ["C", 0.1667, 0.8333, 0.4178], ["C", 0.0, 0.0, 0.4178], ["C", 0.1667, 0.3333, 0.4178], ["C", 0.3333, 0.6667, 0.4178], ["C", 0.3333, 0.1667, 0.4178], ["C", 0.5, 0.5, 0.4178], ["C", 0.6667, 0.8333, 0.4178], ["C", 0.5, 1.0, 0.4178], ["C", 0.6667, 0.3333, 0.4178], ["C", 0.8333, 0.6667, 0.4178], ["C", 0.8333, 0.1667, 0.4178], ["Si", 1.0, 0.5, 0.3766], ["Si", 0.1667, 0.8333, 0.3766], ["Si", 0.0, 0.0, 0.3766], ["Si", 0.1667, 0.3333, 0.3766], ["Si", 0.3333, 0.6667, 0.3766], ["Si", 0.3333, 0.1667, 0.3766], ["Si", 0.5, 0.5, 0.3766], ["Si", 0.6667, 0.8333, 0.3766], ["Si", 0.5, 1.0, 0.3766], ["Si", 0.6667, 0.3333, 0.3766], ["Si", 0.8333, 0.6667, 0.3766], ["Si", 0.8333, 0.1667, 0.3766], ["C", 0.1667, 0.6667, 0.3629], ["C", 0.3333, 0.0, 0.3629], ["C", 0.1667, 0.1667, 0.3629], ["C", 0.3333, 0.5, 0.3629], ["C", 0.5, 0.8333, 0.3629], ["C", 0.5, 0.3333, 0.3629], ["C", 0.6667, 0.6667, 0.3629], ["C", 0.8333, 0.0, 0.3629], ["C", 0.6667, 0.1667, 0.3629], ["C", 0.8333, 0.5, 0.3629], ["C", 0.0, 0.8333, 0.3629], ["C", 0.0, 0.3333, 0.3629], ["H", 0.1667, 0.6667, 0.3397], ["H", 0.3333, 0.0, 0.3397], ["H", 0.1667, 0.1667, 0.3397], ["H", 0.3333, 0.5, 0.3397], ["H", 0.5, 0.8333, 0.3397], ["H", 0.5, 0.3333, 0.3397], ["H", 0.6667, 0.6667, 0.3397], ["H", 0.8333, 0.0, 0.3397], ["H", 0.6667, 0.1667, 0.3397], ["H", 0.8333, 0.5, 0.3397], ["H", 0.0, 0.8333, 0.3397], ["H", 0.0, 0.3333, 0.3397], ["Si", 0.0022, 0.5051, 0.0001], ["Si", 0.1675, 0.8359, 0.9997], ["Si", 0.0033, 0.0044, 0.9997], ["Si", 0.1685, 0.3363, 0.9989], ["Si", 0.3323, 0.6677, 0.9986], ["Si", 0.3376, 0.1728, 0.0005], ["Si", 0.5021, 0.505, 0.9997], ["Si", 0.6692, 0.8367, 0.9996], ["Si", 0.5023, 0.0037, 0.9996], ["Si", 0.6685, 0.3384, 0.9992], ["Si", 0.8347, 0.6693, 0.0001], ["Si", 0.8379, 0.1727, 0.0016], ["C", 0.1692, 0.6705, 0.0138], ["C", 0.336, 0.0037, 0.0128], ["C", 0.169, 0.1699, 0.0136], ["C", 0.3351, 0.5029, 0.013], ["C", 0.501, 0.8357, 0.0127], ["C", 0.5029, 0.3387, 0.0137], ["C", 0.6684, 0.6703, 0.0132], ["C", 0.8353, 0.0031, 0.0136], ["C", 0.6682, 0.1706, 0.0133], ["C", 0.834, 0.5031, 0.0139], ["C", 0.0003, 0.8358, 0.0135], ["C", 0.0035, 0.338, 0.0136], ["Si", 0.1671, 0.6672, 0.0545], ["Si", 0.3338, 0.0005, 0.0544], ["Si", 0.1671, 0.1673, 0.0545], ["Si", 0.3335, 0.5004, 0.0543], ["Si", 0.4999, 0.8335, 0.0542], ["Si", 0.5006, 0.3346, 0.0547], ["Si", 0.6669, 0.6672, 0.0546], ["Si", 0.8336, 0.0002, 0.0547], ["Si", 0.6667, 0.1675, 0.0546], ["Si", 0.8333, 0.5006, 0.0547], ["Si", 0.9999, 0.8334, 0.0545], ["Si", 0.0009, 0.3343, 0.0547], ["C", 0.1667, 0.5, 0.0683], ["C", 0.3333, 0.8333, 0.0683], ["C", 0.1667, 1.0, 0.0683], ["C", 0.3333, 0.3333, 0.0683], ["C", 0.5, 0.6667, 0.0683], ["C", 0.5, 0.1667, 0.0683], ["C", 0.6667, 0.5, 0.0683], ["C", 0.8333, 0.8333, 0.0683], ["C", 0.6667, 1.0, 0.0683], ["C", 0.8333, 0.3333, 0.0683], ["C", 0.0, 0.6667, 0.0683], ["C", 0.0, 0.1667, 0.0683], ["Si", 0.1667, 0.5, 0.1094], ["Si", 0.3333, 0.8333, 0.1094], ["Si", 0.1667, 1.0, 0.1094], ["Si", 0.3333, 0.3333, 0.1094], ["Si", 0.5, 0.6667, 0.1094], ["Si", 0.5, 0.1667, 0.1094], ["Si", 0.6667, 0.5, 0.1094], ["Si", 0.8333, 0.8333, 0.1094], ["Si", 0.6667, 1.0, 0.1094], ["Si", 0.8333, 0.3333, 0.1094], ["Si", 0.0, 0.6667, 0.1094], ["Si", 0.0, 0.1667, 0.1094], ["C", 0.1667, 0.6667, 0.1231], ["C", 0.3333, 0.0, 0.1231], ["C", 0.1667, 0.1667, 0.1231], ["C", 0.3333, 0.5, 0.1231], ["C", 0.5, 0.8333, 0.1231], ["C", 0.5, 0.3333, 0.1231], ["C", 0.6667, 0.6667, 0.1231], ["C", 0.8333, 0.0, 0.1231], ["C", 0.6667, 0.1667, 0.1231], ["C", 0.8333, 0.5, 0.1231], ["C", 0.0, 0.8333, 0.1231], ["C", 0.0, 0.3333, 0.1231], ["Si", 0.1667, 0.6667, 0.1642], ["Si", 0.3333, 0.0, 0.1642], ["Si", 0.1667, 0.1667, 0.1642], ["Si", 0.3333, 0.5, 0.1642], ["Si", 0.5, 0.8333, 0.1642], ["Si", 0.5, 0.3333, 0.1642], ["Si", 0.6667, 0.6667, 0.1642], ["Si", 0.8333, 0.0, 0.1642], ["Si", 0.6667, 0.1667, 0.1642], ["Si", 0.8333, 0.5, 0.1642], ["Si", 0.0, 0.8333, 0.1642], ["Si", 0.0, 0.3333, 0.1642], ["C", 1.0, 0.5, 0.1777], ["C", 0.1667, 0.8333, 0.1777], ["C", 0.0, 0.0, 0.1777], ["C", 0.1667, 0.3333, 0.1777], ["C", 0.3333, 0.6667, 0.1777], ["C", 0.3333, 0.1667, 0.1777], ["C", 0.5, 0.5, 0.1777], ["C", 0.6667, 0.8333, 0.1777], ["C", 0.5, 1.0, 0.1777], ["C", 0.6667, 0.3333, 0.1777], ["C", 0.8333, 0.6667, 0.1777], ["C", 0.8333, 0.1667, 0.1777], ["Si", 1.0, 0.5, 0.2189], ["Si", 0.1667, 0.8333, 0.2189], ["Si", 0.0, 0.0, 0.2189], ["Si", 0.1667, 0.3333, 0.2189], ["Si", 0.3333, 0.6667, 0.2189], ["Si", 0.3333, 0.1667, 0.2189], ["Si", 0.5, 0.5, 0.2189], ["Si", 0.6667, 0.8333, 0.2189], ["Si", 0.5, 1.0, 0.2189], ["Si", 0.6667, 0.3333, 0.2189], ["Si", 0.8333, 0.6667, 0.2189], ["Si", 0.8333, 0.1667, 0.2189], ["C", 0.1667, 0.6667, 0.2326], ["C", 0.3333, 0.0, 0.2326], ["C", 0.1667, 0.1667, 0.2326], ["C", 0.3333, 0.5, 0.2326], ["C", 0.5, 0.8333, 0.2326], ["C", 0.5, 0.3333, 0.2326], ["C", 0.6667, 0.6667, 0.2326], ["C", 0.8333, 0.0, 0.2326], ["C", 0.6667, 0.1667, 0.2326], ["C", 0.8333, 0.5, 0.2326], ["C", 0.0, 0.8333, 0.2326], ["C", 0.0, 0.3333, 0.2326], ["H", 0.1667, 0.6667, 0.2558], ["H", 0.3333, 0.0, 0.2558], ["H", 0.1667, 0.1667, 0.2558], ["H", 0.3333, 0.5, 0.2558], ["H", 0.5, 0.8333, 0.2558], ["H", 0.5, 0.3333, 0.2558], ["H", 0.6667, 0.6667, 0.2558], ["H", 0.8333, 0.0, 0.2558], ["H", 0.6667, 0.1667, 0.2558], ["H", 0.8333, 0.5, 0.2558], ["H", 0.0, 0.8333, 0.2558], ["H", 0.0, 0.3333, 0.2558], ["O", 0.8471, 0.8684, 0.6824], ["O", 0.2526, 0.8463, 0.7974], ["Mg", 0.3342, 0.6313, 0.7445], ["O", 0.3268, 0.8592, 0.9069], ["Ta", 0.6543, 0.6856, 0.9319], ["O", 0.1279, 0.0788, 0.6768], ["N", 0.185, 0.4669, 0.7669], ["Mg", 0.1857, 0.6985, 0.9404], ["O", 0.0688, 0.7888, 0.6866], ["O", 0.4289, 0.0503, 0.8557], ["Ta", 0.4938, 0.3278, 0.9352], ["O", 0.7376, 0.1359, 0.8454], ["O", 0.4951, 0.6659, 0.9123], ["O", 0.5972, 0.4094, 0.736], ["Ta", 0.7249, 0.0827, 0.7732], ["O", 0.6426, 0.1783, 0.6857], ["O", 0.868, 0.2629, 0.7906], ["N", 0.627, 0.1228, 0.7433], ["O", 0.1521, 0.9249, 0.8598], ["Mg", 0.8311, 0.3198, 0.6571], ["Mg", 0.9795, 0.1465, 0.6552], ["O", 0.7332, 0.054, 0.9069], ["N", 0.7687, 0.6873, 0.7812], ["O", 0.1529, 0.002, 0.9132], ["Ta", 0.4368, 0.4191, 0.7103], ["O", 0.9817, 0.0721, 0.8601], ["Mg", 0.4715, 0.2971, 0.8208], ["O", 0.002, 0.6802, 0.915], ["O", 0.4593, 0.2902, 0.6804], ["Ta", 0.5011, 0.1543, 0.657], ["O", 0.1627, 0.8363, 0.9646], ["Ta", 0.3955, 0.9959, 0.7729], ["O", 0.0775, 0.104, 0.7957], ["N", 0.5527, 0.9793, 0.7973], ["Mg", 0.1888, 0.0563, 0.7185], ["O", 0.0011, 0.8523, 0.8158], ["Mg", 0.0083, 0.8481, 0.9429], ["O", 0.3361, 0.3406, 0.9205], ["O", 0.9951, 0.3184, 0.6779], ["Ta", 0.5508, 0.9893, 0.8395], ["N", 0.1662, 0.3259, 0.6324], ["O", 0.8235, 0.8028, 0.9116], ["N", 0.6747, 0.8419, 0.9611], ["Mg", 0.3684, 0.7127, 0.8857], ["O", 0.9754, 0.378, 0.8601], ["Mg", 0.2357, 0.3073, 0.7744], ["O", 0.8303, 0.1615, 0.6314], ["O", 0.9373, 0.641, 0.8584], ["Ta", 0.692, 0.5175, 0.6558], ["O", 0.012, 0.0087, 0.9643], ["Ta", 0.6833, 0.0152, 0.9448], ["Ta", 0.0255, 0.5394, 0.8832], ["Mg", 0.3024, 0.4978, 0.9375], ["O", 0.5148, 0.823, 0.8567], ["O", 0.6139, 0.5787, 0.6859], ["O", 0.4974, 0.013, 0.6299], ["Ta", 0.998, 0.8774, 0.6624], ["O", 0.6537, 0.5063, 0.9184], ["O", 0.8085, 0.4728, 0.6817], ["Mg", 0.7283, 0.3376, 0.7208], ["O", 0.3749, 0.9773, 0.6802], ["O", 0.2879, 0.2197, 0.8425], ["Ta", 0.5932, 0.5364, 0.7651], ["O", 0.3495, 0.1631, 0.6299], ["O", 0.2878, 0.2719, 0.7325], ["O", 0.5098, 0.5149, 0.9632], ["N", 0.5045, 0.5974, 0.7359], ["N", 0.6652, 0.3496, 0.9618], ["Mg", 0.8755, 0.166, 0.8756], ["Mg", 0.1724, 0.1684, 0.9425], ["O", 0.4674, 0.1775, 0.9095], ["Ta", 0.1108, 0.0633, 0.8355], ["O", 0.401, 0.8343, 0.7428], ["O", 0.3216, 0.6593, 0.9633], ["O", 0.5177, 0.4891, 0.6312], ["O", 0.1839, 0.5599, 0.9072], ["O", 0.1517, 0.8457, 0.6312], ["Mg", 0.0025, 0.5965, 0.7034], ["O", 0.8335, 0.1652, 0.9653], ["Mg", 0.8235, 0.3384, 0.8294], ["O", 0.0081, 0.4843, 0.6329], ["Mg", 0.6651, 0.7678, 0.704], ["N", 0.8017, 0.9659, 0.7622], ["O", 0.9862, 0.9972, 0.6287], ["Mg", 0.2878, 0.2667, 0.656], ["N", 0.9916, 0.5101, 0.9634], ["Ta", 0.1112, 0.7418, 0.8268], ["O", 0.1989, 0.6823, 0.8564], ["O", 0.3447, 0.0312, 0.7351], ["Mg", 0.809, 0.5942, 0.8178], ["Mg", 0.9681, 0.8051, 0.8847], ["O", 0.8599, 0.4011, 0.9068], ["O", 0.3071, 0.4359, 0.6834], ["Ta", 0.9254, 0.8977, 0.7763], ["Ta", 0.004, 0.4519, 0.7731], ["O", 0.0368, 0.9178, 0.7453], ["O", 0.3501, 0.1908, 0.9647], ["N", 0.8375, 0.6815, 0.6349], ["N", 0.9271, 0.474, 0.7387], ["Ta", 0.4974, 0.9802, 0.713], ["O", 0.4453, 0.4246, 0.7912], ["N", 0.9934, 0.5736, 0.8055], ["O", 0.831, 0.6708, 0.9632], ["N", 0.6587, 0.3263, 0.6337], ["Ta", 0.8433, 0.4966, 0.9405], ["Ta", 0.3106, 0.0083, 0.8921], ["O", 0.1881, 0.6204, 0.6871], ["O", 0.3058, 0.6553, 0.6336], ["O", 0.1702, 0.3324, 0.9637], ["O", 0.3951, 0.1436, 0.7916], ["Ta", 0.1638, 0.468, 0.6611], ["Mg", 0.2456, 0.7879, 0.6611], ["O", 0.5193, 0.0091, 0.9631], ["O", 0.6772, 0.3931, 0.8242], ["O", 0.5746, 0.8798, 0.6966]]}, "structure_after_r2scan": {"lattice_angstrom": [[9.228, 5.328, 0.0], [-9.228, 5.328, 0.0], [0.0, 0.0, 46.019]], "sites_fractional": [["Si", 0.0008, 0.4957, 0.5975], ["Si", 0.1631, 0.8332, 0.5961], ["Si", 0.998, 0.9963, 0.5941], ["Si", 0.1649, 0.3274, 0.5964], ["Si", 0.3245, 0.659, 0.5983], ["Si", 0.3338, 0.1621, 0.5945], ["Si", 0.4986, 0.4942, 0.596], ["Si", 0.6655, 0.8308, 0.5885], ["Si", 0.4994, 0.0011, 0.5946], ["Si", 0.6635, 0.3299, 0.5962], ["Si", 0.8367, 0.6682, 0.5972], ["Si", 0.8308, 0.1654, 0.5962], ["C", 0.1643, 0.6651, 0.583], ["C", 0.3316, 0.9958, 0.5811], ["C", 0.166, 0.1626, 0.5817], ["C", 0.3329, 0.4983, 0.5832], ["C", 0.4956, 0.8286, 0.5838], ["C", 0.4987, 0.3305, 0.5812], ["C", 0.6664, 0.6638, 0.5824], ["C", 0.8314, 0.9991, 0.5813], ["C", 0.6663, 0.1656, 0.5815], ["C", 0.8335, 0.4986, 0.5836], ["C", 0.998, 0.8313, 0.5813], ["C", 0.999, 0.3303, 0.5821], ["Si", 0.1657, 0.6657, 0.5416], ["Si", 0.3327, 0.9995, 0.5407], ["Si", 0.167, 0.1661, 0.5409], ["Si", 0.3326, 0.4994, 0.5417], ["Si", 0.4982, 0.832, 0.5406], ["Si", 0.4995, 0.3325, 0.5408], ["Si", 0.6669, 0.6656, 0.5404], ["Si", 0.8335, 0.0006, 0.5399], ["Si", 0.667, 0.1676, 0.5409], ["Si", 0.834, 0.4998, 0.5418], ["Si", 0.9999, 0.8324, 0.5408], ["Si", 0.9997, 0.3333, 0.5413], ["C", 0.1667, 0.5, 0.5272], ["C", 0.3333, 0.8333, 0.5272], ["C", 0.1667, 1.0, 0.5272], ["C", 0.3333, 0.3333, 0.5272], ["C", 0.5, 0.6667, 0.5272], ["C", 0.5, 0.1667, 0.5272], ["C", 0.6667, 0.5, 0.5272], ["C", 0.8333, 0.8333, 0.5272], ["C", 0.6667, 1.0, 0.5272], ["C", 0.8333, 0.3333, 0.5272], ["C", 0.0, 0.6667, 0.5272], ["C", 0.0, 0.1667, 0.5272], ["Si", 0.1667, 0.5, 0.4861], ["Si", 0.3333, 0.8333, 0.4861], ["Si", 0.1667, 1.0, 0.4861], ["Si", 0.3333, 0.3333, 0.4861], ["Si", 0.5, 0.6667, 0.4861], ["Si", 0.5, 0.1667, 0.4861], ["Si", 0.6667, 0.5, 0.4861], ["Si", 0.8333, 0.8333, 0.4861], ["Si", 0.6667, 1.0, 0.4861], ["Si", 0.8333, 0.3333, 0.4861], ["Si", 0.0, 0.6667, 0.4861], ["Si", 0.0, 0.1667, 0.4861], ["C", 0.1667, 0.6667, 0.4724], ["C", 0.3333, 0.0, 0.4724], ["C", 0.1667, 0.1667, 0.4724], ["C", 0.3333, 0.5, 0.4724], ["C", 0.5, 0.8333, 0.4724], ["C", 0.5, 0.3333, 0.4724], ["C", 0.6667, 0.6667, 0.4724], ["C", 0.8333, 0.0, 0.4724], ["C", 0.6667, 0.1667, 0.4724], ["C", 0.8333, 0.5, 0.4724], ["C", 0.0, 0.8333, 0.4724], ["C", 0.0, 0.3333, 0.4724], ["Si", 0.1667, 0.6667, 0.4313], ["Si", 0.3333, 0.0, 0.4313], ["Si", 0.1667, 0.1667, 0.4313], ["Si", 0.3333, 0.5, 0.4313], ["Si", 0.5, 0.8333, 0.4313], ["Si", 0.5, 0.3333, 0.4313], ["Si", 0.6667, 0.6667, 0.4313], ["Si", 0.8333, 0.0, 0.4313], ["Si", 0.6667, 0.1667, 0.4313], ["Si", 0.8333, 0.5, 0.4313], ["Si", 0.0, 0.8333, 0.4313], ["Si", 0.0, 0.3333, 0.4313], ["C", 1.0, 0.5, 0.4178], ["C", 0.1667, 0.8333, 0.4178], ["C", 0.0, 0.0, 0.4178], ["C", 0.1667, 0.3333, 0.4178], ["C", 0.3333, 0.6667, 0.4178], ["C", 0.3333, 0.1667, 0.4178], ["C", 0.5, 0.5, 0.4178], ["C", 0.6667, 0.8333, 0.4178], ["C", 0.5, 1.0, 0.4178], ["C", 0.6667, 0.3333, 0.4178], ["C", 0.8333, 0.6667, 0.4178], ["C", 0.8333, 0.1667, 0.4178], ["Si", 1.0, 0.5, 0.3766], ["Si", 0.1667, 0.8333, 0.3766], ["Si", 0.0, 0.0, 0.3766], ["Si", 0.1667, 0.3333, 0.3766], ["Si", 0.3333, 0.6667, 0.3766], ["Si", 0.3333, 0.1667, 0.3766], ["Si", 0.5, 0.5, 0.3766], ["Si", 0.6667, 0.8333, 0.3766], ["Si", 0.5, 1.0, 0.3766], ["Si", 0.6667, 0.3333, 0.3766], ["Si", 0.8333, 0.6667, 0.3766], ["Si", 0.8333, 0.1667, 0.3766], ["C", 0.1667, 0.6667, 0.3629], ["C", 0.3333, 0.0, 0.3629], ["C", 0.1667, 0.1667, 0.3629], ["C", 0.3333, 0.5, 0.3629], ["C", 0.5, 0.8333, 0.3629], ["C", 0.5, 0.3333, 0.3629], ["C", 0.6667, 0.6667, 0.3629], ["C", 0.8333, 0.0, 0.3629], ["C", 0.6667, 0.1667, 0.3629], ["C", 0.8333, 0.5, 0.3629], ["C", 0.0, 0.8333, 0.3629], ["C", 0.0, 0.3333, 0.3629], ["H", 0.1667, 0.6667, 0.3397], ["H", 0.3333, 0.0, 0.3397], ["H", 0.1667, 0.1667, 0.3397], ["H", 0.3333, 0.5, 0.3397], ["H", 0.5, 0.8333, 0.3397], ["H", 0.5, 0.3333, 0.3397], ["H", 0.6667, 0.6667, 0.3397], ["H", 0.8333, 0.0, 0.3397], ["H", 0.6667, 0.1667, 0.3397], ["H", 0.8333, 0.5, 0.3397], ["H", 0.0, 0.8333, 0.3397], ["H", 0.0, 0.3333, 0.3397], ["Si", 0.0007, 0.503, 0.0002], ["Si", 0.1664, 0.8342, 0.9997], ["Si", 0.0026, 0.0028, 0.9998], ["Si", 0.1674, 0.3343, 0.999], ["Si", 0.3308, 0.666, 0.9988], ["Si", 0.3367, 0.1712, 0.0006], ["Si", 0.501, 0.5031, 0.9998], ["Si", 0.668, 0.8348, 0.9998], ["Si", 0.5014, 0.0015, 0.9998], ["Si", 0.6669, 0.3359, 0.9993], ["Si", 0.8337, 0.6677, 0.0002], ["Si", 0.8363, 0.1698, 0.0017], ["C", 0.1679, 0.6689, 0.0138], ["C", 0.3351, 0.0023, 0.0128], ["C", 0.1684, 0.1686, 0.0136], ["C", 0.3341, 0.5014, 0.0131], ["C", 0.4998, 0.8337, 0.0128], ["C", 0.5018, 0.3371, 0.0137], ["C", 0.6676, 0.6685, 0.0132], ["C", 0.8347, 0.0014, 0.0137], ["C", 0.6674, 0.1688, 0.0134], ["C", 0.8328, 0.5016, 0.0139], ["C", 0.9996, 0.8344, 0.0135], ["C", 0.0021, 0.3359, 0.0135], ["Si", 0.1669, 0.6669, 0.0545], ["Si", 0.3337, 0.0001, 0.0543], ["Si", 0.167, 0.1671, 0.0545], ["Si", 0.3333, 0.5, 0.0542], ["Si", 0.4996, 0.8331, 0.0542], ["Si", 0.5003, 0.3343, 0.0546], ["Si", 0.6667, 0.6669, 0.0546], ["Si", 0.8335, 0.9999, 0.0547], ["Si", 0.6665, 0.1672, 0.0546], ["Si", 0.833, 0.5003, 0.0547], ["Si", 0.9997, 0.8331, 0.0545], ["Si", 0.0007, 0.3339, 0.0546], ["C", 0.1667, 0.5, 0.0683], ["C", 0.3333, 0.8333, 0.0683], ["C", 0.1667, 1.0, 0.0683], ["C", 0.3333, 0.3333, 0.0683], ["C", 0.5, 0.6667, 0.0683], ["C", 0.5, 0.1667, 0.0683], ["C", 0.6667, 0.5, 0.0683], ["C", 0.8333, 0.8333, 0.0683], ["C", 0.6667, 1.0, 0.0683], ["C", 0.8333, 0.3333, 0.0683], ["C", 0.0, 0.6667, 0.0683], ["C", 0.0, 0.1667, 0.0683], ["Si", 0.1667, 0.5, 0.1094], ["Si", 0.3333, 0.8333, 0.1094], ["Si", 0.1667, 1.0, 0.1094], ["Si", 0.3333, 0.3333, 0.1094], ["Si", 0.5, 0.6667, 0.1094], ["Si", 0.5, 0.1667, 0.1094], ["Si", 0.6667, 0.5, 0.1094], ["Si", 0.8333, 0.8333, 0.1094], ["Si", 0.6667, 1.0, 0.1094], ["Si", 0.8333, 0.3333, 0.1094], ["Si", 0.0, 0.6667, 0.1094], ["Si", 0.0, 0.1667, 0.1094], ["C", 0.1667, 0.6667, 0.1231], ["C", 0.3333, 0.0, 0.1231], ["C", 0.1667, 0.1667, 0.1231], ["C", 0.3333, 0.5, 0.1231], ["C", 0.5, 0.8333, 0.1231], ["C", 0.5, 0.3333, 0.1231], ["C", 0.6667, 0.6667, 0.1231], ["C", 0.8333, 0.0, 0.1231], ["C", 0.6667, 0.1667, 0.1231], ["C", 0.8333, 0.5, 0.1231], ["C", 0.0, 0.8333, 0.1231], ["C", 0.0, 0.3333, 0.1231], ["Si", 0.1667, 0.6667, 0.1642], ["Si", 0.3333, 0.0, 0.1642], ["Si", 0.1667, 0.1667, 0.1642], ["Si", 0.3333, 0.5, 0.1642], ["Si", 0.5, 0.8333, 0.1642], ["Si", 0.5, 0.3333, 0.1642], ["Si", 0.6667, 0.6667, 0.1642], ["Si", 0.8333, 0.0, 0.1642], ["Si", 0.6667, 0.1667, 0.1642], ["Si", 0.8333, 0.5, 0.1642], ["Si", 0.0, 0.8333, 0.1642], ["Si", 0.0, 0.3333, 0.1642], ["C", 1.0, 0.5, 0.1777], ["C", 0.1667, 0.8333, 0.1777], ["C", 0.0, 0.0, 0.1777], ["C", 0.1667, 0.3333, 0.1777], ["C", 0.3333, 0.6667, 0.1777], ["C", 0.3333, 0.1667, 0.1777], ["C", 0.5, 0.5, 0.1777], ["C", 0.6667, 0.8333, 0.1777], ["C", 0.5, 1.0, 0.1777], ["C", 0.6667, 0.3333, 0.1777], ["C", 0.8333, 0.6667, 0.1777], ["C", 0.8333, 0.1667, 0.1777], ["Si", 1.0, 0.5, 0.2189], ["Si", 0.1667, 0.8333, 0.2189], ["Si", 0.0, 0.0, 0.2189], ["Si", 0.1667, 0.3333, 0.2189], ["Si", 0.3333, 0.6667, 0.2189], ["Si", 0.3333, 0.1667, 0.2189], ["Si", 0.5, 0.5, 0.2189], ["Si", 0.6667, 0.8333, 0.2189], ["Si", 0.5, 1.0, 0.2189], ["Si", 0.6667, 0.3333, 0.2189], ["Si", 0.8333, 0.6667, 0.2189], ["Si", 0.8333, 0.1667, 0.2189], ["C", 0.1667, 0.6667, 0.2326], ["C", 0.3333, 0.0, 0.2326], ["C", 0.1667, 0.1667, 0.2326], ["C", 0.3333, 0.5, 0.2326], ["C", 0.5, 0.8333, 0.2326], ["C", 0.5, 0.3333, 0.2326], ["C", 0.6667, 0.6667, 0.2326], ["C", 0.8333, 0.0, 0.2326], ["C", 0.6667, 0.1667, 0.2326], ["C", 0.8333, 0.5, 0.2326], ["C", 0.0, 0.8333, 0.2326], ["C", 0.0, 0.3333, 0.2326], ["H", 0.1667, 0.6667, 0.2558], ["H", 0.3333, 0.0, 0.2558], ["H", 0.1667, 0.1667, 0.2558], ["H", 0.3333, 0.5, 0.2558], ["H", 0.5, 0.8333, 0.2558], ["H", 0.5, 0.3333, 0.2558], ["H", 0.6667, 0.6667, 0.2558], ["H", 0.8333, 0.0, 0.2558], ["H", 0.6667, 0.1667, 0.2558], ["H", 0.8333, 0.5, 0.2558], ["H", 0.0, 0.8333, 0.2558], ["H", 0.0, 0.3333, 0.2558], ["O", 0.8412, 0.8481, 0.6836], ["O", 0.2542, 0.8536, 0.7988], ["Mg", 0.301, 0.6117, 0.7343], ["O", 0.3219, 0.8546, 0.9073], ["Ta", 0.6525, 0.6821, 0.9325], ["O", 0.1212, 0.0687, 0.6773], ["N", 0.1725, 0.4593, 0.7634], ["Mg", 0.1829, 0.6945, 0.9404], ["O", 0.0656, 0.7747, 0.6852], ["O", 0.4176, 0.0324, 0.8553], ["Ta", 0.4912, 0.323, 0.9348], ["O", 0.7251, 0.1309, 0.8454], ["O", 0.4936, 0.6626, 0.9128], ["O", 0.5853, 0.3993, 0.7368], ["Ta", 0.7237, 0.0769, 0.773], ["O", 0.6393, 0.174, 0.6855], ["O", 0.8608, 0.2581, 0.7909], ["N", 0.6206, 0.1094, 0.7429], ["O", 0.1418, 0.9168, 0.8604], ["Mg", 0.8271, 0.3156, 0.657], ["Mg", 0.9751, 0.1422, 0.6549], ["O", 0.7303, 0.0485, 0.9067], ["N", 0.7605, 0.6831, 0.7798], ["O", 0.1521, 0.0005, 0.9136], ["Ta", 0.4298, 0.4075, 0.7108], ["O", 0.9771, 0.0729, 0.8582], ["Mg", 0.4697, 0.2989, 0.8203], ["O", 0.0001, 0.6752, 0.9147], ["O", 0.4505, 0.2775, 0.6807], ["Ta", 0.4972, 0.1462, 0.6572], ["O", 0.1597, 0.8317, 0.9647], ["Ta", 0.3993, 0.9926, 0.7724], ["O", 0.0777, 0.0944, 0.7947], ["N", 0.5516, 0.9646, 0.7962], ["Mg", 0.1848, 0.0494, 0.719], ["O", 0.991, 0.8414, 0.8157], ["Mg", 0.0072, 0.8455, 0.9429], ["O", 0.335, 0.3384, 0.9205], ["O", 0.9922, 0.3152, 0.6779], ["Ta", 0.543, 0.9775, 0.8387], ["N", 0.1636, 0.3196, 0.633], ["O", 0.8213, 0.7979, 0.9118], ["N", 0.6735, 0.8387, 0.9613], ["Mg", 0.3663, 0.7085, 0.8858], ["O", 0.9695, 0.3718, 0.8596], ["Mg", 0.2264, 0.3058, 0.7734], ["O", 0.8281, 0.1589, 0.6313], ["O", 0.9358, 0.6329, 0.8579], ["Ta", 0.6887, 0.5121, 0.6556], ["O", 0.0116, 0.0059, 0.9645], ["Ta", 0.6809, 0.011, 0.9447], ["Ta", 0.0228, 0.5331, 0.883], ["Mg", 0.3021, 0.4957, 0.9379], ["O", 0.5168, 0.817, 0.8568], ["O", 0.6073, 0.5653, 0.6863], ["O", 0.499, 0.0098, 0.6298], ["Ta", 0.9927, 0.8673, 0.6624], ["O", 0.651, 0.5017, 0.9184], ["O", 0.8045, 0.467, 0.6816], ["Mg", 0.7162, 0.3273, 0.7211], ["O", 0.3714, 0.9672, 0.6797], ["O", 0.2846, 0.2064, 0.842], ["Ta", 0.581, 0.5307, 0.7652], ["O", 0.346, 0.1578, 0.6301], ["O", 0.2784, 0.2612, 0.7327], ["O", 0.5091, 0.5125, 0.9633], ["N", 0.4903, 0.586, 0.7353], ["N", 0.663, 0.3464, 0.9618], ["Mg", 0.8675, 0.1603, 0.8748], ["Mg", 0.1699, 0.166, 0.9425], ["O", 0.4649, 0.1738, 0.9087], ["Ta", 0.1049, 0.0543, 0.8351], ["O", 0.3894, 0.8206, 0.7414], ["O", 0.3189, 0.6565, 0.9635], ["O", 0.5195, 0.4899, 0.6309], ["O", 0.1816, 0.5541, 0.9071], ["O", 0.1511, 0.8417, 0.6312], ["Mg", 0.9942, 0.5859, 0.7038], ["O", 0.8302, 0.1599, 0.9653], ["Mg", 0.816, 0.3347, 0.8292], ["O", 0.0088, 0.4832, 0.6334], ["Mg", 0.6573, 0.7535, 0.7048], ["N", 0.8056, 0.9655, 0.7613], ["O", 0.9804, 0.9903, 0.6292], ["Mg", 0.28, 0.2541, 0.6568], ["N", 0.9899, 0.5079, 0.9634], ["Ta", 0.1104, 0.7375, 0.8267], ["O", 0.1972, 0.677, 0.8561], ["O", 0.3426, 0.025, 0.7348], ["Mg", 0.8107, 0.5968, 0.816], ["Mg", 0.9593, 0.7919, 0.8847], ["O", 0.8597, 0.3975, 0.9071], ["O", 0.3, 0.4257, 0.6834], ["Ta", 0.9234, 0.891, 0.7752], ["Ta", 0.9961, 0.4463, 0.7723], ["O", 0.0312, 0.9038, 0.7441], ["O", 0.3487, 0.1886, 0.9647], ["N", 0.8354, 0.6767, 0.6349], ["N", 0.9111, 0.4664, 0.7391], ["Ta", 0.491, 0.9669, 0.7128], ["O", 0.4324, 0.4205, 0.7914], ["N", 0.9951, 0.5716, 0.8049], ["O", 0.8291, 0.6674, 0.9632], ["N", 0.6552, 0.3226, 0.6339], ["Ta", 0.841, 0.4922, 0.9407], ["Ta", 0.3061, 0.0033, 0.892], ["O", 0.1929, 0.6115, 0.6903], ["O", 0.3019, 0.6498, 0.6341], ["O", 0.1692, 0.3299, 0.9639], ["O", 0.42, 0.1488, 0.791], ["Ta", 0.1619, 0.4623, 0.6609], ["Mg", 0.2365, 0.7773, 0.6618], ["O", 0.5186, 0.0061, 0.9634], ["O", 0.6763, 0.3977, 0.8231], ["O", 0.5715, 0.8694, 0.6962]]}, "definitions": "The barrier for holes is the channel's valence edge less the insulator's, and that for electrons is the insulator's conduction edge less the channel's. By our own rule, the glass's valence edge passes over one filled level for every 20 anions, which in oxides usually puts it 0.2 to 0.7 eV under the highest, and with nitrogen can put it further. Its conduction edge passes over up to as many empty levels that are spread over fewer than ten atoms.", "run_times": ["r²SCAN and HSE06 on the channel's crystal (8 atoms): 8 s on 16 vCPUs (Intel Xeon).", "melt, quench and vibrations of the glass with PET-MAD, 6 runs (109 atoms): 1,885 to 2,444 s each on 4 vCPUs (AMD EPYC).", "r²SCAN relaxation of the glass in the DFT code, 6 runs (109 atoms): 265 to 553 s each on 16 vCPUs (Intel Xeon).", "levels of the glass in the DFT code, once with HSE06 and twice with dielectric-dependent PBE0, 6 runs (109 atoms): 301 to 1,048 s each on 16 vCPUs (Intel Xeon).", "melt and quench of the insulator on the channel with PET-MAD, 10 runs (283 atoms): 1,303 to 3,992 s each on 16 vCPUs (AMD EPYC).", "r²SCAN relaxation of the stack in the DFT code, 10 runs (379 atoms): 223 to 575 s each on 16 vCPUs (Intel Xeon)."]}